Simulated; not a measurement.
{"material": "amorphous SiO₂/largely crystalline HfO₂ with an oxide layer of 75% Sc and 25% Ge", "family": "dipole layers between amorphous silica and largely crystalline hafnia", "design": {"dopant": "Ge", "codopant": "Sc", "share": 75}, "added_cations_1e14_per_cm2": {"Ge": 1.81, "Sc": 5.44}, "method": "Learned potentials made this structure. NEP89 quenched the two films, and PET-MAD relaxed them, and then, with every mass set to 25 u, melted the middle of the stack at 5000 K, held it at 3200 K for 4.5 ps, cooled it to 1400 K in 9 ps and then to 100 K, and relaxed it. r²SCAN at 500 eV (PAW, Γ point, dipole correction) then relaxed it for up to 12 steps, towards 0.12 eV/Å. Atoms tagged 0 stayed where the potentials put them, and those tagged 2 moved as one body. The undoped stacks' and crystalline oxides' values were calculated beforehand in the DFT code, with the same PAW files. A threshold shift is the vacuum step of a blank, which is the same stack with a layer of HfO₂, less this stack's.", "check_against_measurements": "This method missed its check: for six elements, differences between mean shifts were 0.32 V off, where 0.25 was allowed and predicting no change gives 0.44. That supports a large change's direction, and not its size. The other quantities are unchecked. No measured shift was compared for Ge. Measured with Sc alone, in other stacks: −0.05 V for a whole film of its oxide, with fixed charge taken out (Adachi et al., ECS Transactions 11(4), 157, 2007).", "limits": "There is no silicon channel, gate metal or fixed charge, and the layer was put at the interface by hand. The potentials have no explicit long-range electrostatics. PET-MAD's energies favour large dipoles more than r²SCAN's do, so it probably exaggerates differences between layers. The slab's free faces can set its gap. The melt's height is fixed by an assumed volume for each oxide, which the added thickness mostly repeats.", "note": "This is one small glass. Its step scatters from glass to glass by 0.6 to 1.2 V, depending on the layer, so only the mean of many is a prediction. A state's shares are as the DFT code divides it among the atoms, and another division would give other shares.", "zero_of_the_shifts": "The blank only adds HfO₂ to HfO₂, which should shift nothing, yet its vacuum step lies 0.26 ± 0.05 V from that of the stack with no layer, for an unknown cause. So the zero of these shifts is unsure by about that much, and those from the blank were mostly more negative than the measured ones. This layer's mean shift is negative from the blank and positive from the stack with no layer, so the calculation doesn't show which way it moves a threshold.", "threshold_shift_of_all_cells_V": {"mean": -0.05, "standard_error": 0.074, "cells": 128, "mean_from_the_stack_with_no_layer": 0.215}, "r2SCAN": {"vacuum_step_hafnia_less_silica_eV": -1.164, "slab_gap_eV": 3.633, "highest_filled_state_shares": {"O": 0.96, "Si": 0.0, "Hf": 0.04, "Sc": 0.0, "Ge": 0.0}, "lowest_empty_state_shares": {"O": 0.38, "Si": 0.0, "Hf": 0.61, "Sc": 0.0, "Ge": 0.0}, "threshold_shift_V": -0.511, "largest_force_left_eV_per_angstrom": 0.112, "dopants": {"Ge": {"effective_coordination_number": 5.35, "oxygen_bond_angstrom": 1.855, "share_of_its_oxygens_on_Si": 0.0, "share_of_its_oxygens_on_Hf": 1.0}, "Sc": {"effective_coordination_number": 4.74, "oxygen_bond_angstrom": 2.054, "share_of_its_oxygens_on_Si": 0.5, "share_of_its_oxygens_on_Hf": 0.59}}, "Si_O_Si_bridges": 42, "oxygens_on_one_Si": 12, "O_O_bonds": 0}, "structure_from_the_learned_potentials": {"cell_angstrom": [10.5, 10.5, 29.0], "elements": "O O O Si O O O Si Si Si O O O O Si O O O O O O O O O O Si Si O O O Si Si O Si O O Si O O O Si Si Si O Si O O Si O O O O O O O O Si O Si O O Si Si O Si O Si Si O Si O O O Hf O O Hf O O Hf O O O Hf O O Hf Hf Hf O O Hf Hf O O O Hf Hf O O O O O O O Hf O Hf Hf Hf O O O O O O O Hf O O Hf O O Hf O Hf O O O Hf Hf O Hf O O O O O O O O Hf Hf O Sc O Ge Sc Sc O O O Sc O Sc O O O O Sc O O O Ge O", "tags": "100111011010110110000010100110101110001000001010011100100010110000110111221221111112122221112211212222122111121212221111221121111111212112222121111111111111111111111", "positions_angstrom": [[8.796, 9.836, 12.139], [8.244, 7.063, 5.214], [1.873, 1.411, 7.033], [1.99, 3.719, 11.33], [9.958, 6.159, 11.143], [2.17, 6.256, 10.224], [1.326, 9.439, 7.302], [8.588, 5.312, 10.838], [10.412, 2.083, 9.808], [7.905, 9.722, 8.509], [4.703, 1.154, 12.456], [9.821, 8.393, 6.492], [7.865, 8.996, 15.044], [9.036, 1.49, 10.385], [4.308, 3.884, 6.422], [2.476, 10.216, 12.225], [5.632, 2.891, 10.281], [9.495, 9.501, 8.839], [7.973, 9.884, 5.298], [5.726, 4.216, 5.699], [7.394, 2.097, 5.566], [3.8, 10.243, 7.527], [0.351, 0.917, 13.171], [7.485, 3.846, 7.615], [7.706, 6.011, 9.587], [7.238, 3.66, 6.002], [0.405, 1.994, 6.782], [0.964, 0.97, 10.479], [7.845, 4.963, 12.187], [1.698, 5.361, 7.769], [6.806, 7.746, 14.859], [2.68, 9.256, 8.15], [3.345, 3.995, 10.484], [2.493, 8.832, 11.324], [7.104, 1.302, 11.895], [7.784, 0.582, 7.628], [1.443, 4.853, 6.238], [3.001, 4.612, 5.728], [1.605, 5.041, 12.242], [8.394, 4.509, 5.224], [8.338, 4.94, 8.473], [3.43, 1.327, 7.422], [1.965, 6.646, 8.708], [0.536, 7.417, 8.765], [8.141, 0.345, 11.101], [4.382, 4.26, 8.026], [9.023, 4.116, 9.724], [0.031, 8.687, 7.894], [7.431, 8.528, 7.47], [2.474, 9.349, 9.786], [3.875, 8.171, 11.865], [5.925, 8.051, 13.532], [0.649, 3.451, 6.145], [0.347, 5.81, 5.435], [7.264, 10.003, 9.957], [4.195, 2.248, 6.335], [9.213, 5.822, 5.75], [9.158, 5.789, 7.377], [5.784, 2.19, 11.744], [9.852, 1.128, 5.902], [2.587, 6.161, 14.707], [1.454, 1.023, 12.043], [8.248, 0.815, 6.074], [3.086, 7.684, 8.089], [8.273, 8.459, 6.055], [10.147, 2.132, 8.178], [1.02, 6.335, 11.404], [4.326, 3.331, 9.397], [3.798, 1.894, 8.894], [8.11, 10.032, 16.289], [1.282, 7.872, 11.892], [6.427, 2.854, 15.441], [9.138, 1.213, 21.511], [5.215, 10.05, 22.211], [4.823, 8.267, 18.198], [3.941, 2.907, 23.409], [5.414, 6.37, 21.899], [3.547, 8.533, 14.651], [9.546, 8.031, 21.024], [3.806, 4.251, 19.29], [5.127, 5.382, 14.472], [9.806, 5.778, 19.01], [9.284, 9.585, 17.287], [2.834, 7.932, 23.155], [8.655, 4.143, 15.235], [1.046, 4.583, 21.716], [5.308, 2.837, 21.869], [7.768, 1.17, 23.047], [0.377, 6.579, 21.699], [7.85, 7.264, 17.643], [2.253, 2.433, 12.272], [3.511, 0.876, 19.467], [2.594, 4.586, 23.018], [3.395, 9.887, 23.604], [8.881, 4.066, 21.233], [7.195, 7.11, 20.823], [10.476, 2.781, 21.976], [0.782, 10.005, 17.861], [6.014, 8.318, 22.7], [6.863, 6.158, 23.396], [3.8, 4.49, 21.373], [6.329, 4.556, 21.492], [8.71, 0.813, 15.477], [8.728, 9.691, 23.009], [1.14, 8.528, 22.246], [1.762, 7.735, 15.662], [2.36, 9.731, 19.37], [4.504, 9.487, 16.497], [8.675, 3.867, 19.232], [7.989, 7.792, 22.57], [7.67, 9.683, 19.608], [9.137, 2.84, 23.528], [0.363, 8.74, 14.807], [1.463, 2.916, 23.581], [1.565, 6.341, 23.46], [1.118, 0.924, 22.04], [4.541, 0.628, 17.805], [8.89, 8.239, 19.055], [7.724, 2.161, 18.507], [4.755, 6.201, 19.707], [10.226, 10.02, 21.447], [3.868, 7.96, 21.497], [5.025, 10.079, 20.105], [4.903, 2.155, 14.452], [6.152, 0.227, 23.786], [5.946, 6.52, 17.965], [2.454, 9.436, 16.737], [5.019, 2.662, 19.7], [1.759, 6.594, 20.038], [3.307, 7.891, 19.456], [6.507, 0.579, 19.002], [1.846, 4.542, 18.115], [7.9, 4.484, 22.894], [4.695, 4.927, 17.531], [6.431, 1.109, 21.482], [2.491, 2.626, 19.387], [0.316, 6.257, 16.492], [6.662, 2.922, 23.377], [9.293, 6.216, 22.906], [3.818, 1.111, 21.533], [4.019, 6.198, 23.418], [8.914, 5.612, 16.585], [2.694, 1.306, 23.179], [0.348, 8.011, 18.337], [4.121, 6.845, 13.562], [1.085, 1.439, 17.526], [0.923, 2.974, 18.354], [7.045, 4.583, 13.991], [9.688, 10.057, 13.869], [7.434, 4.852, 17.892], [5.723, 7.697, 16.096], [5.735, 3.313, 12.914], [4.536, 9.712, 13.168], [2.566, 6.957, 17.646], [8.159, 2.573, 16.371], [0.759, 3.411, 10.322], [4.982, 0.188, 14.916], [9.81, 3.623, 17.47], [3.409, 3.001, 15.283], [3.66, 4.833, 15.775], [10.252, 10.158, 19.55], [7.71, 6.407, 14.976], [6.726, 10.273, 17.074], [0.97, 6.259, 18.299], [10.424, 2.843, 19.796]]}, "structure_after_r2SCAN": {"cell_angstrom": [10.5, 10.5, 29.0], "elements": "O O O Si O O O Si Si Si O O O O Si O O O O O O O O O O Si Si O O O Si Si O Si O O Si O O O Si Si Si O Si O O Si O O O O O O O O Si O Si O O Si Si O Si O Si Si O Si O O O Hf O O Hf O O Hf O O O Hf O O Hf Hf Hf O O Hf Hf O O O Hf Hf O O O O O O O Hf O Hf Hf Hf O O O O O O O Hf O O Hf O O Hf O Hf O O O Hf Hf O Hf O O O O O O O O Hf Hf O Sc O Ge Sc Sc O O O Sc O Sc O O O O Sc O O O Ge O", "tags": "100111011010110110000010100110101110001000001010011100100010110000110111221221111112122221112211212222122111121212221111221121111111212112222121111111111111111111111", "positions_angstrom": [[8.803, 9.928, 12.097], [8.244, 7.063, 5.214], [1.873, 1.411, 7.033], [1.977, 3.806, 11.301], [9.993, 6.265, 11.086], [2.203, 6.304, 10.227], [1.326, 9.439, 7.302], [8.609, 5.442, 10.803], [10.361, 2.172, 9.805], [7.905, 9.722, 8.509], [4.602, 1.455, 12.367], [9.821, 8.393, 6.492], [7.749, 9.428, 15.022], [8.967, 1.598, 10.376], [4.308, 3.884, 6.422], [2.385, 10.363, 12.218], [5.686, 2.982, 10.207], [9.495, 9.501, 8.839], [7.973, 9.884, 5.298], [5.726, 4.216, 5.699], [7.394, 2.097, 5.566], [3.8, 10.243, 7.527], [0.249, 1.165, 13.14], [7.485, 3.846, 7.615], [7.718, 6.065, 9.533], [7.238, 3.66, 6.002], [0.405, 1.994, 6.782], [0.894, 1.054, 10.478], [7.867, 5.186, 12.165], [1.698, 5.361, 7.769], [6.722, 8.16, 14.821], [2.68, 9.256, 8.15], [3.354, 4.017, 10.469], [2.461, 8.982, 11.318], [7.024, 1.314, 11.891], [7.784, 0.582, 7.628], [1.443, 4.853, 6.238], [3.001, 4.612, 5.728], [1.591, 5.115, 12.226], [8.394, 4.509, 5.224], [8.338, 4.94, 8.473], [3.43, 1.327, 7.422], [1.965, 6.646, 8.708], [0.536, 7.417, 8.765], [8.102, 0.416, 11.071], [4.382, 4.26, 8.026], [9.023, 4.167, 9.748], [0.031, 8.687, 7.894], [7.431, 8.528, 7.47], [2.43, 9.426, 9.767], [3.882, 8.42, 11.834], [5.868, 8.445, 13.482], [0.649, 3.451, 6.145], [0.347, 5.81, 5.435], [7.252, 10.037, 9.942], [4.195, 2.248, 6.335], [9.213, 5.822, 5.75], [9.158, 5.789, 7.377], [5.81, 2.35, 11.7], [9.852, 1.128, 5.902], [2.534, 6.557, 14.671], [1.371, 1.164, 12.035], [8.248, 0.815, 6.074], [3.086, 7.684, 8.089], [8.273, 8.459, 6.055], [10.147, 2.132, 8.178], [1.046, 6.419, 11.395], [4.327, 3.34, 9.384], [3.798, 1.894, 8.894], [7.961, 10.523, 16.219], [1.315, 7.951, 11.894], [6.329, 3.274, 15.386], [8.966, 1.765, 21.416], [5.043, 10.602, 22.117], [4.725, 8.786, 18.127], [3.769, 3.459, 23.314], [5.242, 6.922, 21.804], [3.466, 8.94, 14.602], [9.374, 8.577, 20.93], [3.657, 4.79, 19.209], [5.059, 5.703, 14.361], [9.686, 6.282, 18.926], [9.138, 10.141, 17.231], [2.662, 8.485, 23.061], [8.56, 4.58, 15.197], [0.874, 5.135, 21.621], [5.136, 3.389, 21.774], [7.596, 1.722, 22.952], [0.204, 7.132, 21.604], [7.737, 7.778, 17.565], [2.205, 2.543, 12.268], [3.354, 1.406, 19.358], [2.422, 5.138, 22.924], [3.223, 10.44, 23.509], [8.712, 4.609, 21.14], [7.011, 7.648, 20.73], [10.304, 3.333, 21.881], [0.663, 10.513, 17.74], [5.841, 8.871, 22.606], [6.691, 6.71, 23.301], [3.628, 5.042, 21.278], [6.156, 5.108, 21.397], [8.558, 1.272, 15.368], [8.556, 10.244, 22.914], [0.968, 9.08, 22.151], [1.707, 8.165, 15.621], [2.231, 10.251, 19.253], [4.387, 9.968, 16.446], [8.544, 4.379, 19.15], [7.817, 8.344, 22.476], [7.549, 10.231, 19.543], [8.965, 3.392, 23.434], [0.254, 9.156, 14.842], [1.291, 3.468, 23.486], [1.392, 6.894, 23.365], [0.946, 1.476, 21.946], [4.396, 1.142, 17.698], [8.767, 8.792, 18.951], [7.601, 2.666, 18.429], [4.602, 6.734, 19.623], [10.053, 10.572, 21.352], [3.696, 8.512, 21.402], [4.87, 10.633, 20.012], [4.844, 2.527, 14.368], [5.98, 0.779, 23.692], [5.835, 7.022, 17.91], [2.349, 9.917, 16.649], [4.869, 3.202, 19.604], [1.6, 7.153, 19.952], [3.178, 8.424, 19.36], [6.367, 1.106, 18.924], [1.723, 5.059, 18.059], [7.728, 5.036, 22.799], [4.582, 5.432, 17.459], [6.259, 1.661, 21.387], [2.346, 3.159, 19.347], [0.232, 6.692, 16.414], [6.49, 3.475, 23.282], [9.121, 6.768, 22.812], [3.646, 1.663, 21.438], [3.847, 6.75, 23.323], [8.824, 6.09, 16.511], [2.521, 1.859, 23.085], [0.212, 8.518, 18.181], [4.076, 7.224, 13.555], [1.001, 1.953, 17.475], [0.801, 3.491, 18.298], [6.987, 4.932, 13.94], [9.544, 10.362, 13.86], [7.323, 5.356, 17.798], [5.607, 8.094, 16.022], [5.831, 3.526, 12.818], [4.492, 10.046, 13.113], [2.462, 7.461, 17.579], [8.063, 3.026, 16.323], [0.762, 3.489, 10.276], [4.935, 0.578, 14.827], [9.702, 4.113, 17.411], [3.344, 3.373, 15.182], [3.592, 5.197, 15.691], [10.157, 10.656, 19.453], [7.635, 6.833, 14.899], [6.585, 10.761, 17.007], [0.846, 6.773, 18.222], [10.284, 3.36, 19.728]]}, "run_times": ["melt and quench of 2 cells with the learned potential PET-MAD, 64 runs (165 atoms): 1,991 to 5,880 s each on 4 vCPUs (AMD EPYC, Intel Xeon).", "r²SCAN relaxation, 128 runs (165 atoms): 129 to 1,307 s each on 16 vCPUs (AMD EPYC, Intel Xeon).", "HSE06 single point, 4 runs (165 atoms): 437 to 1,139 s each on 16 vCPUs (AMD EPYC, Intel Xeon)."]}